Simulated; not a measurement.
{"formula": "La3CuGa10", "space_group": "Pmmm", "property": "electric field gradients and quadrupole couplings", "method": {"name": "r²SCAN", "program": "dft", "known_error": "In our tests on 74 crystals, 83 quadrupole couplings of various elements lay typically 10% from the measured ones, and within 25% four times in five, though small ones can be far off."}, "notes": ["The gradients are for atoms at rest. Vzz is the tensor's principal value of largest size. A coupling is the size of eQVzz/h, for the isotope's tabulated quadrupole moment Q (Stone, IAEA, INDC(NDS)-0833, 2021). A site's number counts its element's sites in the structure's order."], "caution": "Some of these results are doubtful; see the notes after them.", "structure": {"cell": {"a": 4.329, "b": 4.448, "c": 15.089}, "sites": [["La", "1a", 0, 0, 0], ["La", "2s", 0.5, 0, 0.2526], ["Cu", "1d", 0.5, 0, 0.5], ["Ga", "2q", 0, 0, 0.4144], ["Ga", "2r", 0, 0.5, 0.1601], ["Ga", "2r", 0, 0.5, 0.3222], ["Ga", "2t", 0.5, 0.5, 0.082], ["Ga", "2t", 0.5, 0.5, 0.4158]], "relaxed_in": "r²SCAN", "starting_structure": "a calculated one, made by putting other elements into a structure from the Materials Project or the Crystallography Open Database and relaxing it with the learned potential PET-OMat"}, "values": {"sites": {"La1": {"Vzz_1e21_V_per_m2": 3.73, "asymmetry": 0.24, "isotope": "139La", "quadrupole_coupling_size_MHz": 18.6, "highest_NQR_line_MHz": 3.96}, "La2": {"Vzz_1e21_V_per_m2": 2.23, "asymmetry": 0.98, "isotope": "139La", "quadrupole_coupling_size_MHz": 11.1, "highest_NQR_line_MHz": 2.13}, "Cu": {"Vzz_1e21_V_per_m2": -0.71, "asymmetry": 0.46, "Vzz_axis": "along a", "isotope": "63Cu", "quadrupole_coupling_size_MHz": 3.79, "highest_NQR_line_MHz": 1.96}, "Ga1": {"Vzz_1e21_V_per_m2": 6.94, "asymmetry": 0.68, "isotope": "69Ga", "quadrupole_coupling_size_MHz": 28.7, "highest_NQR_line_MHz": 15.4}, "Ga2": {"Vzz_1e21_V_per_m2": null}, "Ga3": {"Vzz_1e21_V_per_m2": -1.97, "asymmetry": 0.19, "isotope": "69Ga", "quadrupole_coupling_size_MHz": 8.14, "highest_NQR_line_MHz": 4.09}, "Ga4": {"Vzz_1e21_V_per_m2": -0.25, "asymmetry": 0.31, "isotope": "69Ga", "quadrupole_coupling_size_MHz": 1.02, "highest_NQR_line_MHz": 0.517}, "Ga5": {"Vzz_1e21_V_per_m2": -5.55, "asymmetry": 0.58, "isotope": "69Ga", "quadrupole_coupling_size_MHz": 22.9, "highest_NQR_line_MHz": 12.1}}}, "ground_state": {"method": "r²SCAN", "program": "dft", "energy_above_hull_meV_per_atom": 3, "magnetic_order": "none"}, "notes_on_the_results": {"notes": ["In 10²¹ V/m², Vzz comes out as +0.13 (asymmetry 0.37) at Ga2. That isn't given as a value, since it changes much with the k-points.", "At Cu, a coarser mesh of k-points changes the gradient by 22%.", "By Löwdin's projections, Cu's d orbitals hold 9.68 electrons, and dxy + dx²−y² − (dxz + dyz)/2 − dz² is +0.01, with z along the axis of Vzz. These counts move charge from anions to cations, so they compare only between sites with like neighbours, and to about 0.03 electron. A positive imbalance makes Vzz more positive, but uneven p orbitals, which aren't counted, often outweigh it.", "At La1, La2, Ga1, Ga3, Ga4 and Ga5, a coarser mesh of k-points may change the gradient by up to a quarter, or by 0.04 × 10²¹ V/m² where it is small.", "Where the asymmetry is near 1, Vzz's sign and axis say little."]}, "run_times": {"this_property": ["r²SCAN single point with electric field gradients, 2 runs (14 atoms): 14 s (324 k-points) and 28 s (600 k-points) on 16 vCPUs (AMD EPYC).", "r²SCAN single point (14 atoms, 324 k-points): 24 s on 16 vCPUs (AMD EPYC).", "Together these used 18 vCPU-minutes."]}}